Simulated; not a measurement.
{"formula": "Gd4IrIn", "space_group": "F-43m", "property": "relaxed structure and formation energy", "method": {"name": "r²SCAN", "program": "dft", "known_error": "On alloys and other crystals with few anions or none in our tests, it missed measured formation enthalpies by 0.05 eV per atom and volumes by 1.5% on average. Its competing phases and elements may have used any of our builds. Put on one zero, their energies agreed within 0.13 meV per atom in nine of ten, but about one magnetic run in fifty ended in another state."}, "notes": ["A learned potential took the relaxation's first steps, and DFT finished it. No distortion of lower symmetry was looked for, except any that an order of spins or orbitals brings, so the crystal may be unstable against one.", "The values with spin–orbit coupling rest on a further run, with no atom moved and the spins started along c. All the others leave it out.", "The hull is built from a list of measured and predicted phases of these elements, in the same method. Most of those were relaxed by a learned potential and then loosely by DFT, which in a few left the potential's cell as it was.", "In our tests the cohesive energies of 22 transition metals missed by 0.4 eV per atom on average, and a compound carries its elements' errors in proportion.", "The states at the Fermi level are averaged over about 0.1 eV.", "A label such as Gd1 counts that element's sites, in the structure's order.", "The formation energy is relative to ferromagnetic hcp Gd, fcc Ir and tetragonal In.", "Our list of phases has no other structure of this formula, so none was compared.", "r²SCAN can choose the wrong magnetic order in a metal."], "caution": "Some of these results are doubtful; see the notes after them.", "values": {"formation_energy_eV_per_atom": -0.598, "energy_above_hull_meV_per_atom": 0, "cohesive_energy_eV_per_atom": 4.87, "band_gap_eV": 0.0, "states_at_fermi_level_per_eV_per_atom": 0.72, "unenhanced_sommerfeld_coefficient_mJ_per_K2_per_mol_of_atoms": 1.7, "density_g_per_cm3": 9.52, "volume_Å3_per_atom": 27.21, "magnetic_order": "ferrimagnetic", "kind_of_order_is_decided_in_this_method": false, "net_moment_μB_per_formula_unit": 3.49, "formation_energy_with_spin_orbit_eV_per_atom": -0.594, "band_gap_with_spin_orbit_eV": 0.0, "states_at_fermi_level_with_spin_orbit_per_eV_per_atom": 0.71, "dimensions_of_bonding": 3, "is_polar": false, "nearest_neighbours_Å": {"Gd–Ir": 2.84, "In–In": 3.19, "Gd–In": 3.29}, "neighbours": {"Gd1": "3 Ir at 2.86 Å, 6 Gd (3 at 3.49 and 3 at 3.66 Å) and 3 In at 3.49 Å", "Gd2": "2 In at 3.29 Å, 10 Gd (2 at 3.49, 4 at 3.63 and 4 at 3.70 Å) and 2 Ir at 3.49 Å", "Gd3": "2 Ir at 2.84 Å (151° apart), 2 In at 3.50 Å and 10 Gd (4 at 3.63, 2 at 3.66 and 4 at 3.74 Å)", "Ir": "9 Gd (3 at 2.84, 3 at 2.86 and 3 at 3.49 Å)", "In": "3 In at 3.19 Å and 9 Gd (3 at 3.29, 3 at 3.49 and 3 at 3.50 Å) [icosahedron]"}, "lowest_mixture_of_other_formulas": [{"formula": "Gd2In", "space_group": "P6_3/mmc", "share_of_atoms": 0.375, "formation_energy_eV_per_atom": -0.482, "structure_is_from": "the Materials Project"}, {"formula": "Gd5Ir2In", "space_group": "I4/mcm", "share_of_atoms": 0.333, "formation_energy_eV_per_atom": -0.69, "structure_is_by_analogy": true}, {"formula": "Gd5Ir2", "space_group": "C2/c", "share_of_atoms": 0.292, "formation_energy_eV_per_atom": -0.618, "structure_is_by_analogy": true}], "energy_above_that_mixture_meV_per_atom": -7}, "structure": {"cell": {"a": 13.773}, "sites": [["Gd", "16e", 0.0984, 0.0984, 0.0984], ["Gd", "24f", 0.3099, 0, 0], ["Gd", "24g", 0.5581, 0.25, 0.25], ["Ir", "16e", 0.891, 0.891, 0.891], ["In", "16e", 0.332, 0.332, 0.332]], "relaxed_in": "r²SCAN", "before_relaxation": {"source": "a calculated one from the Materials Project", "space_group": "F-43m", "cell": {"a": 13.833}, "sites": [["Gd", "16e", 0.0984, 0.0984, 0.0984], ["Gd", "24f", 0.3107, 0, 0], ["Gd", "24g", 0.559, 0.25, 0.25], ["Ir", "16e", 0.8909, 0.8909, 0.8909], ["In", "16e", 0.3323, 0.3323, 0.3323]]}}, "notes_on_the_results": {"notes": ["The relaxed crystal is itself among the listed phases, one from the Materials Project, and the Materials Project or the COD lists a sample in its space group.", "The magnetic order is undecided, since the lowest states are too close to rank with confidence.", "In its magnetic order, a distortion shifts atoms by up to 0.03 Å, which is averaged out in the structure that is given."]}, "run_times": {"relaxation_and_ground_state": ["The learned potential PET-OMat, first guess at the structure, which DFT may not use (24 atoms): 7 s on 4 vCPUs (Intel Xeon).", "r²SCAN single point (24 atoms, 16 k-points, spin-polarised): 46 s on 4 vCPUs (AMD EPYC).", "r²SCAN single point, 74 runs (spin-polarised): from 21 s to 2.2 min (both of those: 24 atoms, 4×4×4 k-mesh, light settings) on 16 vCPUs (AMD EPYC), summing to 71 min.", "r²SCAN relaxation, 2 runs (24 atoms, 4×4×4 k-mesh, spin-polarised, 5 steps): 41 s to 2.0 min each on 16 vCPUs (AMD EPYC).", "r²SCAN single point with band energies (24 atoms, 5×5×5 k-mesh, bands at 60 k-points, spin-polarised): 3.3 min on 16 vCPUs (AMD EPYC).", "r²SCAN single point with density of states (24 atoms, 3×3×3 k-mesh, 6×6×6 k-mesh for the density of states, spin-polarised): 67 s on 16 vCPUs (AMD EPYC).", "r²SCAN+SOC single point with density of states (24 atoms, 3×3×3 k-mesh, 6×6×6 k-mesh for the density of states): 8.6 min on 16 vCPUs (AMD EPYC).", "Together these used 23 vCPU-hours."]}}